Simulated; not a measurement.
{"formula": "NaReBr6", "space_group": "C2/m", "property": "orbital make-up of the electronic states", "method": {"name": "r²SCAN+rVV10, with Löwdin's projections of the states", "program": "our DFT code", "known_error": "In our tests on 61 crystals, our DFT code and VASP agreed within 0.05 eV on a centre and 1 point on a share nine times in ten, but another choice of orbitals often changes a share by 10 to 60% of itself, and typically moves a centre by 0.1 eV, or by 0.3 for an early metal's d and 0.7 for a metal's p."}, "notes": ["Our DFT code projects the states on free atoms' orbitals, made orthogonal by Löwdin's method, and our own script averages over energy, so counts and shares are approximate.", "A shell's centre is the mean energy of the middle 80% of its filled states, over all its element's atoms, and its marks are the means around their 10% and 90% points. Its count includes its share of the bonds, so a formally empty shell has one too.", "Energies are from the Fermi level, and states are counted down to −12 eV, or −17 for Br 4p. A shell may have gaps between its marks, so its centre is a mean and needn't be a level. Weight in a distant band can pull a mark far out, and the centre too.", "Densities of states are of both spins, and are converged to about 5%, except beside narrow peaks and in dips. Those at the Fermi level are averaged over about 0.1 eV, so beside a steep edge they take in its tail.", "The rest of the states lies in shells that aren't named, such as most elements' outer s, or in no orbital, as between the atoms. Most metals' empty p shells aren't projected on, so their neighbours' counts and shares take in part of that weight.", "These states are calculated without spin–orbit coupling, which would split Br 4p and Re 5d.", "The remaining notes are on the crystal's structure and ground state.", "Without a U, r²SCAN+rVV10 can turn an insulating oxide or halide with moments into a metal.", "The magnetic orders were compared without spin–orbit coupling, which is strong on Re, and can change which is lowest.", "r²SCAN+rVV10 can give a metal moments that are too large, or that the real one lacks, and can choose the wrong order."], "structure": {"cell": {"a": 6.987, "b": 10.905, "c": 6.444, "beta": 108.23}, "sites": [["Na", "2a", 0, 0, 0], ["Re", "2d", 0, 0.5, 0.5], ["Br", "4i", 0.2737, 0, 0.7246], ["Br", "8j", 0.2057, 0.3356, 0.7351]], "relaxed_in": "r²SCAN+rVV10", "starting_structure": "a calculated one from the Open Quantum Materials Database"}, "values": {"filled_shells": {"Re 5d": {"electrons_per_atom": 5.1, "centre_eV": -3.41, "lower_mark_eV": -4.6, "upper_mark_eV": -0.3}, "Br 4p": {"electrons_per_atom": 5.3, "centre_eV": -2.27, "lower_mark_eV": -4.4, "upper_mark_eV": -0.8}}, "states_at_the_fermi_level_per_eV_per_atom": 0.46, "mean_states_per_eV_per_atom_in_ranges_from_the_fermi_level": {"−1.5 to 0 eV": 1.05, "−0.3 to 0 eV": 0.46, "0 to 0.3 eV": 0.4, "0 to 1.5 eV": 0.28}, "shares_at_the_fermi_level_percent": {"Br 4p": 56, "Re 5d": 43, "the rest": 1}, "states_at_the_fermi_level_per_eV_per_atom_of_its_element": {"Re 5d": 1.58, "Br 4p": 0.35}}, "ground_state": {"method": "r²SCAN+rVV10", "program": "our DFT code", "energy_above_hull_meV_per_atom": 45, "magnetic_order": "ferromagnetic"}, "notes_on_the_results": {"notes": ["Within 1.5 eV of the Fermi level the density of states, per eV and atom and averaged over about 0.1 eV, is highest (1.65) at −0.90 eV. It stays above half of that from −2.08 to −0.63 eV, which reaches beyond those 1.5 eV. Unaveraged, it is under 0.002, as in a gap or a very light band, from about +0.43 to +0.98 eV."]}, "run_times": {"this_property": ["Our DFT code, r²SCAN+rVV10 single point with density of states (8 atoms, 6×6×6 k-mesh, 1,584-point k-mesh for the density of states, spin-polarised): 89 s on 16 vCPUs (Intel Xeon)."]}}